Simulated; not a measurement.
{"formula": "Rb2Li14Pb3O14", "space_group": "Immm", "property": "Seebeck coefficient against doping and temperature", "of": {"carriers": "electrons"}, "method": {"name": "Boltzmann equation at a constant relaxation time, on HSE06's bands with spin–orbit coupling, as our own script fitted them to its levels and r²SCAN's", "program": "The DFT code and BoltzTraP2 26.3.1", "known_error": "In our only tests with gaps over 1 eV in r²SCAN, on three oxides and TiCoSb, whose gaps reach 2.2 eV, it fell short of all 14 measured coefficients, typically by a third."}, "notes": ["BoltzTraP2 interpolated the bands from 154 k-points that symmetry leaves distinct, and misses further points near the edges by about 4 meV.", "Each mass is that of one parabolic band with as many electrons and the same conductivity or Seebeck coefficient.", "The values without an axis are for grains of all orientations side by side.", "While one sign of carrier conducts, the coefficient depends on how the relaxation time changes with energy, and not on its length. The second set of values has scattering in proportion to the density of states, which in doped crystals missed measurements by more, nearly always falling short, and sometimes had the wrong sign.", "The highest power factor is sought among the dopings of 10¹⁷ to 10²¹ per cm³ that give the coefficient the carriers' own sign, and leave the Fermi level within 0.5 eV of the gap.", "Doping only moves the Fermi level in the static crystal's bands, which is crude at 10²¹ per cm³. Phonon drag and polarons are left out, and whether the crystal can be so doped or so heated isn't calculated.", "The remaining notes are on the crystal's structure and ground state.", "The gap in r²SCAN is typically 20 to 30% too narrow, by our tests."], "caution": "Some of these results are doubtful; see the notes after them.", "structure": {"cell": {"a": 7.27, "b": 7.958, "c": 12.837}, "sites": [["Rb", "4e", 0.2671, 0, 0], ["Li", "4g", 0, 0.3421, 0], ["Li", "8l", 0, 0.3547, 0.2688], ["Li", "16o", 0.2273, 0.344, 0.1345], ["Pb", "2c", 0.5, 0.5, 0], ["Pb", "4i", 0, 0, 0.228], ["O", "4f", 0.2048, 0.5, 0], ["O", "8l", 0, 0.187, 0.3728], ["O", "8l", 0, 0.2184, 0.1289], ["O", "8m", 0.2915, 0, 0.2497]], "relaxed_in": "r²SCAN", "starting_structure": "a calculated one from the Materials Project"}, "values": {"net_doping_per_cm3": [1e+18, 1e+19, 1e+20, 1e+21], "seebeck_coefficient_microvolt_per_K": {"300 K": [-420, -228, -78, -19], "600 K": [-512, -316, -139, -36], "900 K": [-568, -370, -184, -51]}, "seebeck_coefficient_with_scattering_by_density_of_states_microvolt_per_K": {"300 K": [-368, -181, -47, 5], "600 K": [-458, -263, -92, 5], "900 K": [-509, -312, -129, 0]}, "seebeck_coefficient_by_axis_microvolt_per_K": {"a": {"300 K": [-422, -230, -80, -23], "600 K": [-516, -320, -143, -46], "900 K": [-573, -376, -191, -65]}, "b": {"300 K": [-419, -227, -76, -9], "600 K": [-509, -313, -135, -15], "900 K": [-560, -363, -176, -22]}, "c": {"300 K": [-419, -227, -77, -20], "600 K": [-510, -314, -137, -36], "900 K": [-565, -368, -182, -48]}}, "conductivity_over_relaxation_time_1e18_per_ohm_m_s": {"300 K": [0.049, 0.49, 4.5, 30], "600 K": [0.046, 0.46, 4.3, 29], "900 K": [0.043, 0.42, 4.0, 27]}, "conductivity_over_relaxation_time_by_axis_1e18_per_ohm_m_s": {"a": {"300 K": [0.065, 0.64, 6.1, 45], "600 K": [0.062, 0.62, 5.9, 45], "900 K": [0.059, 0.58, 5.6, 43]}, "b": {"300 K": [0.043, 0.42, 3.8, 21], "600 K": [0.039, 0.39, 3.6, 20], "900 K": [0.036, 0.35, 3.3, 18]}, "c": {"300 K": [0.04, 0.39, 3.6, 23], "600 K": [0.037, 0.37, 3.4, 22], "900 K": [0.034, 0.34, 3.2, 21]}}, "fermi_level_above_the_conduction_band_bottom_eV": {"300 K": [-0.06, 0.01, 0.13, 0.49], "600 K": [-0.18, -0.06, 0.11, 0.48], "900 K": [-0.32, -0.14, 0.07, 0.46]}, "conductivity_mass_in_electron_masses": {"300 K": [0.57, 0.58, 0.62, 0.95], "600 K": [0.61, 0.62, 0.65, 0.98], "900 K": [0.66, 0.66, 0.7, 1.0]}, "seebeck_mass_in_electron_masses": {"300 K": [0.57, 0.57, 0.58, 0.64], "600 K": [0.58, 0.58, 0.59, 0.61], "900 K": [0.59, 0.59, 0.6, 0.58]}, "highest_power_factor_over_relaxation_time_1e10_W_per_m_K2_s": {"300 K": 3.1, "600 K": 8.4, "900 K": 14}, "doping_at_that_power_factor_per_cm3": {"300 K": 4e+19, "600 K": 1e+20, "900 K": 2e+20}, "seebeck_coefficient_at_that_power_factor_microvolt_per_K": {"300 K": -136, "600 K": -139, "900 K": -147}, "gap_of_these_bands_eV": 3.44}, "ground_state": {"method": "r²SCAN", "program": "dft", "energy_above_hull_meV_per_atom": 0, "magnetic_order": "none"}, "notes_on_the_results": {"notes": ["The bands are r²SCAN's, corrected by a fit to HSE06's own levels at 48 k-points. Near the edges the fit misses a point that is left out of it by about 18 meV, on average.", "The bands have a gap of 3.44 eV, against a gap of 2.59 eV in r²SCAN with spin–orbit coupling.", "Within 0.3 eV of their bottom, the conduction bands have minima at Γ (one valley). Near the valence band's top the fit misses one of HSE06's own levels by 83 meV."]}, "run_times": {"this_property": ["r²SCAN+SOC single point with band energies, 7 runs (33 atoms, 32 k-points): from 23 s (bands at 6 k-points) to 45 s (bands at 57 k-points) on 16 vCPUs (Intel Xeon), summing to 4.2 min.", "Gaussian-process model of a hybrid's correction to the bands, 4 runs: 1 to 2 s each on 4 vCPUs (Intel Xeon), summing to 6 s.", "HSE06+SOC single point with band energies, 6 runs (33 atoms, 16 k-points, light settings): from 1.7 min (bands at 6 k-points) to 4.2 min (bands at 9 k-points) on 32 vCPUs (Intel Xeon), summing to 14 min.", "BoltzTraP2, band interpolation and Boltzmann transport (33 atoms, 23 bands, 154 irreducible k-points): 5 s on 4 vCPUs (Intel Xeon).", "BoltzTraP2, band interpolation and search for valleys (33 atoms, 23 bands, 154 irreducible k-points): 2 s on 4 vCPUs (Intel Xeon).", "Together these used 8.7 vCPU-hours."]}}